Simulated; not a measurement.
{"formula": "Rb3Sb2Br9", "space_group": "P2_1/c", "property": "Mössbauer parameters", "of": {"nucleus": "121Sb"}, "method": {"name": "r²SCAN+rVV10", "program": "dft", "known_error": "In our tests its isomer shifts missed 16 measured ones by 0.5 mm/s on average, and its quadrupole couplings missed 83 measured ones of various elements, three of them Sb's, by 10% in the median."}, "notes": ["The parameters are for atoms at rest. Velocities are for the γ ray of 37.13 keV. The coupling is eQVzz, for the ground level's tabulated quadrupole moment Q of −543 mb (Stone, IAEA, INDC(NDS)-0833, 2021). A site's number counts its element's sites in the structure's order.", "The isomer shift is against InSb, from the density at the nucleus by a straight line that is fitted to the measured shifts of 16 sites. In our tests that line put InSb itself at +0.47 mm/s, and not at zero. How well it ranks similar crystals hasn't been tested.", "Spin–orbit coupling is left out, which can move the gradients at and beside Sb. In our tests it moved some heavy elements' by next to nothing, and Bi's in Bi₂Se₃ by over half.", "The remaining notes are on the crystal's structure and ground state.", "The gap of a halide in r²SCAN+rVV10 is typically 25 to 35% too narrow, by our tests.", "With spin–orbit coupling a gap in r²SCAN+rVV10 is usually too narrow, so it needn't be nearer the real one than the gap without."], "caution": "The crystal's structure or ground state is in some doubt; see the notes after the results.", "structure": {"cell": {"a": 13.601, "b": 7.556, "c": 23.527, "beta": 124.83}, "sites": [["Rb", "4e", 0.0469, 0.0262, 0.3969], ["Rb", "4e", 0.3062, 0.5216, 0.7758], ["Rb", "4e", 0.38, 0.0182, 0.0639], ["Sb", "4e", 0.1761, 0.5071, 0.3429], ["Sb", "4e", 0.3179, 0.5065, 0.1547], ["Br", "4e", 0.0529, 0.6781, 0.7563], ["Br", "4e", 0.0935, 0.5642, 0.4204], ["Br", "4e", 0.1427, 0.1987, 0.5588], ["Br", "4e", 0.1841, 0.7009, 0.6086], ["Br", "4e", 0.2428, 0.0735, 0.7465], ["Br", "4e", 0.2942, 0.2148, 0.4132], ["Br", "4e", 0.3711, 0.7068, 0.4227], ["Br", "4e", 0.4028, 0.5566, 0.0774], ["Br", "4e", 0.477, 0.1942, 0.2207]], "relaxed_in": "r²SCAN+rVV10", "starting_structure": "a calculated one from the Materials Project"}, "values": {"sites": {"Sb1": {"isomer_shift_mm_per_s": -8.78, "quadrupole_coupling_mm_per_s": 2.09, "Vzz_1e21_V_per_m2": -4.77, "asymmetry": 0.2, "Vzz_axis": "at 53° to its shortest bond (to Br)"}, "Sb2": {"isomer_shift_mm_per_s": -8.74, "quadrupole_coupling_mm_per_s": 2.0, "Vzz_1e21_V_per_m2": -4.56, "asymmetry": 0.21, "Vzz_axis": "at 54° to its shortest bond (to Br)"}}, "mean_isomer_shift_mm_per_s": -8.76}, "ground_state": {"method": "r²SCAN+rVV10", "program": "dft", "energy_above_hull_meV_per_atom": 0, "magnetic_order": "none"}, "notes_on_the_results": {"notes": ["By Löwdin's projections, Sb1's valence shell holds 1.93 s and 2.17 p electrons, of which the p orbital along the axis of Vzz holds 0.75 electrons, and the two across it 0.71 each on average; Sb2's valence shell holds 1.93 s and 2.18 p electrons, of which the p orbital along the axis of Vzz holds 0.75 electrons, and the two across it 0.71 each on average. These counts move charge from anions to cations, so they compare only between sites with like neighbours, and to about 0.03 electron. In our tests an imbalance of under 0.2 electron followed the gradient poorly. In a few test crystals an s electron was worth about −19 mm/s of shift, and a p electron +1.", "The remaining notes are on the crystal's structure and ground state.", "The ground state's band edges weren't searched for again with spin–orbit coupling, so its gap with that may be too wide."]}, "run_times": {"this_property": ["r²SCAN+rVV10 single point with electric field gradients (56 atoms, 24 k-points): 39 s on 16 vCPUs (AMD EPYC).", "r²SCAN+rVV10 single point (56 atoms, 24 k-points): 87 s on 16 vCPUs (AMD EPYC).", "Together these used 34 vCPU-minutes."]}}